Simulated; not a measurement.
{"formula": "BaSr4O5", "space_group": "C2/m", "property": "Seebeck coefficient against doping and temperature", "of": {"carriers": "electrons"}, "method": {"name": "Boltzmann equation at a constant relaxation time, on HSE06's bands with spin–orbit coupling, as our own script fitted them to its levels and r²SCAN's", "program": "The DFT code and BoltzTraP2 26.3.1"}, "notes": ["BoltzTraP2 interpolated the bands from 361 k-points that symmetry leaves distinct, and misses further points near the edges by about 2 meV.", "Each mass is that of one parabolic band with as many electrons and the same conductivity or Seebeck coefficient.", "The values without an axis are for grains of all orientations side by side. In so low a symmetry the axes are the conductivity's principal ones, which are found anew at each doping and temperature.", "While one sign of carrier conducts, the coefficient depends on how the relaxation time changes with energy, and not on its length. The second set of values has scattering in proportion to the density of states, which in doped crystals missed measurements by more, nearly always falling short, and sometimes had the wrong sign.", "The highest power factor is sought among the dopings of 10¹⁷ to 10²¹ per cm³ that give the coefficient the carriers' own sign, and leave the Fermi level within 0.5 eV of the gap.", "Doping only moves the Fermi level in the static crystal's bands, which is crude at 10²¹ per cm³. Phonon drag and polarons are left out, and whether the crystal can be so doped or so heated isn't calculated.", "The remaining notes are on the crystal's structure and ground state.", "The gap in r²SCAN is typically 20 to 30% too narrow, by our tests."], "caution": "Some of these results are doubtful; see the notes after them.", "structure": {"cell": {"a": 12.295, "b": 3.698, "c": 9.095, "beta": 119.55}, "sites": [["Ba", "2a", 0, 0, 0], ["Sr", "4i", 0.1982, 0, 0.7963], ["Sr", "4i", 0.399, 0, 0.5952], ["O", "2c", 0, 0, 0.5], ["O", "4i", 0.2038, 0, 0.309], ["O", "4i", 0.3943, 0, 0.108]], "relaxed_in": "r²SCAN", "starting_structure": "a calculated one from the Alexandria database"}, "values": {"net_doping_per_cm3": [1e+18, 1e+19, 1e+20, 1e+21], "seebeck_coefficient_microvolt_per_K": {"300 K": [-493, -302, -138, -38], "600 K": [-601, -404, -216, -72], "900 K": [-658, -460, -266, -99]}, "seebeck_coefficient_with_scattering_by_density_of_states_microvolt_per_K": {"300 K": [-395, -210, -89, -24], "600 K": [-524, -330, -159, -46], "900 K": [-592, -396, -210, -68]}, "seebeck_coefficient_by_axis_microvolt_per_K": {"best conducting": {"300 K": [-483, -292, -133, -38], "600 K": [-595, -398, -212, -75], "900 K": [-656, -458, -266, -106]}, "second": {"300 K": [-484, -293, -133, -39], "600 K": [-595, -398, -212, -72], "900 K": [-653, -455, -263, -98]}, "third": {"300 K": [-529, -334, -151, -37], "600 K": [-618, -420, -226, -67], "900 K": [-666, -467, -271, -90]}}, "conductivity_over_relaxation_time_1e18_per_ohm_m_s": {"300 K": [0.054, 0.54, 5.3, 50], "600 K": [0.053, 0.53, 5.2, 50], "900 K": [0.052, 0.52, 5.1, 49]}, "conductivity_over_relaxation_time_by_axis_1e18_per_ohm_m_s": {"best conducting": {"300 K": [0.067, 0.66, 6.2, 55], "600 K": [0.061, 0.61, 6.0, 56], "900 K": [0.059, 0.59, 5.8, 56]}, "second": {"300 K": [0.059, 0.59, 5.5, 50], "600 K": [0.055, 0.55, 5.3, 50], "900 K": [0.052, 0.52, 5.2, 49]}, "third": {"300 K": [0.035, 0.36, 4.3, 46], "600 K": [0.042, 0.43, 4.4, 45], "900 K": [0.044, 0.44, 4.5, 43]}}, "fermi_level_above_the_conduction_band_bottom_eV": {"300 K": [-0.07, -0.01, 0.08, 0.31], "600 K": [-0.21, -0.09, 0.04, 0.31], "900 K": [-0.38, -0.2, 0.0, 0.3]}, "conductivity_mass_in_electron_masses": {"300 K": [0.53, 0.53, 0.53, 0.56], "600 K": [0.53, 0.53, 0.54, 0.56], "900 K": [0.54, 0.54, 0.55, 0.57]}, "seebeck_mass_in_electron_masses": {"300 K": [1.0, 1.0, 1.2, 1.3], "600 K": [1.2, 1.2, 1.2, 1.2], "900 K": [1.2, 1.2, 1.2, 1.2]}, "highest_power_factor_over_relaxation_time_1e10_W_per_m_K2_s": {"300 K": 10, "600 K": 30, "900 K": 52}, "doping_at_that_power_factor_per_cm3": {"300 K": 1e+20, "600 K": 4e+20, "900 K": 5e+20}, "seebeck_coefficient_at_that_power_factor_microvolt_per_K": {"300 K": -119, "600 K": -127, "900 K": -139}, "gap_of_these_bands_eV": 4.36}, "ground_state": {"method": "r²SCAN", "program": "dft", "energy_above_hull_meV_per_atom": 17, "magnetic_order": "none"}, "notes_on_the_results": {"notes": ["The bands are r²SCAN's, corrected by a fit to HSE06's own levels at 50 k-points. Near the edges the fit misses a point that is left out of it by about 2 meV, on average.", "The bands have a gap of 4.36 eV, against a gap of 3.38 eV in r²SCAN with spin–orbit coupling.", "Within 0.3 eV of their bottom, the conduction bands have minima at the zone-boundary point k = (1, 0, 0) (one valley) and at the zone-boundary point k = (0.5, 0.5, 0) (2 valleys, 0.04 eV higher). Here k is in the reciprocal axes of the conventional cell. Valleys with a barrier of under 15 meV between them count as one."], "on_the_method": {"known_error": "In our only tests with gaps over 1 eV in r²SCAN, on three oxides and TiCoSb, whose gaps reach 2.2 eV, it fell short of all 14 measured coefficients, typically by a third."}}, "run_times": {"this_property": ["r²SCAN+SOC single point with band energies, 6 runs (10 atoms, 54 k-points): from 8 s (bands at 14 k-points) to 23 s (bands at 126 k-points) on 16 vCPUs (AMD EPYC), summing to 93 s.", "Gaussian-process model of a hybrid's correction to the bands, 3 runs: 2 to 3 s each on 4 vCPUs (AMD EPYC), summing to 8 s.", "HSE06+SOC single point with band energies, 2 runs (10 atoms, 30 k-points, light settings): 87 s (bands at 17 k-points) and 1.8 min (bands at 21 k-points) on 16 vCPUs (AMD EPYC).", "BoltzTraP2, band interpolation and Boltzmann transport (10 atoms, 14 bands, 361 irreducible k-points): 6 s on 4 vCPUs (AMD EPYC).", "BoltzTraP2, band interpolation and search for valleys (10 atoms, 14 bands, 361 irreducible k-points): 4 s on 4 vCPUs (AMD EPYC).", "Together these used 78 vCPU-minutes."]}}